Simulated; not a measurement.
{"step": "the O vacancy + H₂ → 2 H on its cations", "site": "a vacancy of O", "place": "1.2 Å into the amorphous Al₂O₃ from interface 1, amorphous Al₂O₃ under amorphous SiO₂", "stack": "amorphous Al₂O₃ on amorphous SiO₂", "series": ["the reactions of one O vacancy (at O118, a vacancy of O) in a stack of amorphous Al₂O₃ on amorphous SiO₂, by the reagent", "the step the O vacancy + H₂ → 2 H on its cations, at the O vacancy of amorphous Al₂O₃ in a stack of amorphous Al₂O₃ on amorphous SiO₂, by its depth at interface 1, amorphous Al₂O₃ under amorphous SiO₂"], "model": "The clean cell has 235 atoms and is 11.0 × 11.0 Å in the plane. It repeats 11 Å of amorphous Al₂O₃ and 13 Å of amorphous SiO₂, with no vacuum. The periodic stack has 11 Å of amorphous Al₂O₃ and 13 Å of amorphous SiO₂, with two abrupt interfaces and no hydrogen. Both glasses were melted and quenched together, with walls to keep their cations from mixing, on the learned potential NEP89, and then annealed on the learned potential PET-MAD, while a restraint kept the layers from polarising along the normal. This one was chosen from 8 that r²SCAN relaxed, by their energies, gaps, built-in fields and odd coordinations. r²SCAN aged it by keeping whichever of 140 local disturbances lowered it, and relaxed its atoms and its period at a fixed area. It is one model of many possible local structures.", "method": "Plane-wave PAW DFT in our DFT code, with waves that fade out about a cutoff of 510 eV and end at 561, the one k-point (¼, ¼, ¼) and 0.01 eV of Gaussian smearing. A model of springs sketched routes for this step, with its possible partners and the sides from which they meet. A learned potential followed those, and proposed 3 routes. The meta-GGA r²SCAN took a single point at each one's top, and relaxed the ends of the lowest 2, with all atoms free in a fixed lattice. It ran a climbing-image nudged elastic band of five inner images on 2 of them, and the one with about the lowest top is given, with a preference for the named bonds and for low ends. The screened hybrid HSE06 then relaxed that route's ends and band again. The values in the double range-separated hybrid HISS are single points on HSE06's structures. The values in r²SCAN+rVV10 and the GGA RPBE are single points on r²SCAN's structures. The periodic images of each stage's fitted dipole are removed by this study's own model of layered dielectrics. Every functional's start, top and end were solved with a search for lower electronic states. This is one step at one site of one model, and another mechanism can be lower. The energies have no vibrations, tunnelling or temperature.", "known_errors": "Against 10 measured activation energies of H₂'s reaction with dangling bonds and of the H's loss, with zero-point terms, HSE06 was 0.35 eV off on average (16% of their size). That missed our marks, but beat predicting no change between like cases. The others' mean misses were: HISS 0.36 eV (17%), r²SCAN 0.39 eV (18%). At the Si and Ge of a channel, its barriers counted from H₂ in the gas were on average 0.33 eV too low (21%), and its energies to free an H atom 0.48 eV too high (18%). Some of the measured barriers count from H₂ dissolved in the oxide, which could move that first error by 0.1 eV (6%) either way. Those are all in Si, SiGe, SiC or SiO₂, and no other material's, passivant's or step's energy was checked. In 162 cases drawn at random, a wider search from another seed found a top over 0.1 eV lower in r²SCAN for 11, by up to 1.05 eV (65% of its barrier). In 124 cases, VASP's r²SCAN barrier on the same structures differed by 0.01 eV on average (0.9%). A site alone was relaxed once from the clean stack's structure, with no search for lower forms. ", "conventions": "The reaction energy is the end's less the start's. Each is this route's own local minimum, with the reactants or the products side by side, and their lowest form can lie well under it. Atoms keep their numbers in the clean stack, but for added ones and the site's own H, which follow those, and z runs across the layers. Each near atom is given in one periodic image, so a bond may cross the cell's edge. An IAO charge is an atom's charge in our DFT code's intrinsic atomic orbitals.", "bonds_in_HSE06": {"broken": ["H236–H237"], "formed": ["Al8–H236", "Al11–O121", "Al11–H237"]}, "barrier_eV": {"HSE06": 0.33, "HISS": 0.31, "r²SCAN": 0.25, "r²SCAN+rVV10": 0.25, "RPBE": 0.47}, "reverse_barrier_eV": {"HSE06": 2.68, "HISS": 2.88, "r²SCAN": 2.7, "r²SCAN+rVV10": 2.68, "RPBE": 2.66}, "reaction_energy_eV": {"HSE06": -2.36, "HISS": -2.57, "r²SCAN": -2.45, "r²SCAN+rVV10": -2.44, "RPBE": -2.19}, "eV over the neutral site alone and H₂ in the gas": {"start": {"HSE06": 1.28, "HISS": 1.32, "r²SCAN": 1.24, "r²SCAN+rVV10": 1.17, "RPBE": 1.4}, "top": {"HSE06": 1.6, "HISS": 1.63, "r²SCAN": 1.49, "r²SCAN+rVV10": 1.42, "RPBE": 1.87}, "end": {"HSE06": -1.08, "HISS": -1.25, "r²SCAN": -1.21, "r²SCAN+rVV10": -1.27, "RPBE": -0.79}}, "agreement_of_the_functionals": {"spread_of_the_barrier": "0.22 eV, or 67% of HSE06's barrier", "all_give_the_reaction_energy_one_sign": true}, "paths": {"HSE06": {"distance_along_it_angstrom": [0.0, 0.98, 1.98, 2.97, 4.09, 5.19, 6.25], "uncorrected_energy_eV": [0.0, 0.08, 0.01, 0.32, -1.27, -2.01, -2.36], "lengths_angstrom": {"Al8–H236": [3.51, 3.93, 3.41, 2.98, 2.29, 1.77, 1.68], "Al11–O121": [2.68, 2.77, 2.75, 2.97, 2.97, 2.31, 1.93], "Al11–H236": [2.51, 2.62, 2.41, 1.95, 1.64, 1.76, 2.04], "Al11–H237": [2.83, 3.16, 2.81, 2.75, 2.79, 1.86, 1.8], "Al22–H237": [1.95, 1.86, 1.94, 1.68, 1.57, 1.74, 1.75], "H236–H237": [0.77, 0.76, 0.77, 0.97, 2.04, 2.07, 2.03]}}, "r²SCAN": {"distance_along_it_angstrom": [0.0, 0.63, 1.2, 2.02, 2.91, 3.65, 4.51], "uncorrected_energy_eV": [0.0, 0.07, 0.25, -0.92, -1.75, -2.23, -2.45], "lengths_angstrom": {"Al8–H236": [3.48, 3.24, 2.97, 2.49, 1.91, 1.72, 1.68], "Al11–O121": [2.64, 2.85, 2.95, 2.97, 2.69, 2.15, 1.94], "Al11–H236": [2.43, 2.21, 1.95, 1.64, 1.69, 1.81, 2.03], "Al11–H237": [2.82, 2.84, 2.73, 2.84, 2.27, 1.81, 1.79], "Al22–H237": [1.95, 1.87, 1.68, 1.56, 1.65, 1.74, 1.75], "H236–H237": [0.77, 0.79, 0.97, 1.8, 2.12, 2.04, 2.03]}}}, "hydrogen's_vibrations_in_r²SCAN": {"moving_atoms_with_all_others_held": ["H236", "H237"], "harmonic_modes_per_cm": {"start": [399, 519, 630, 1026, 1367, 3792], "top": ["561i", 746, 1134, 1232, 1588, 1846], "end": [896, 1004, 1202, 1297, 1419, 1791], "H₂ in the gas": [4437]}, "zero_point_energy_to_add_eV": {"barrier": {"H": -0.074, "D": -0.052}, "top_over_H₂_in_the_gas": {"H": 0.13, "D": 0.09}, "reverse_barrier": {"H": -0.066, "D": -0.047}, "reaction_energy": {"H": -0.008, "D": -0.005}}}, "rates": {"about": "Estimates as (kT/h) exp(−barrier/kT), with any zero-point term above, and with no entropy or tunnelling. They are for atoms that already lie as at that end, so the supply of a reactant isn't in them. A barrier under 0.15 eV has none, nor has a path with no top between its ends, or an end that is held or that lies over a dip. The isotope ratio is from the harmonic partition functions of the modes above. An error of 0.1 eV is a factor of 18 at 125 °C, and of 6 at 400 °C.", "forward at 125 °C": {"log10_per_second": {"HSE06": 9.7, "HISS": 9.9, "r²SCAN": 10.7, "r²SCAN+rVV10": 10.7, "RPBE": 7.9}, "spread_in_decades": 2.8, "rate_over_that_with_D_for_every_moving_H": 2.6}, "forward at 400 °C": {"log10_per_second": {"HSE06": 11.2, "HISS": 11.4, "r²SCAN": 11.8, "r²SCAN+rVV10": 11.8, "RPBE": 10.2}, "spread_in_decades": 1.6, "rate_over_that_with_D_for_every_moving_H": 2.1}, "reverse at 125 °C": {"log10_per_second": {"HSE06": -20.2, "HISS": -22.7, "r²SCAN": -20.4, "r²SCAN+rVV10": -20.2, "RPBE": -19.9}, "spread_in_decades": 2.8, "rate_over_that_with_D_for_every_moving_H": 1.8}, "reverse at 400 °C": {"log10_per_second": {"HSE06": -6.4, "HISS": -7.9, "r²SCAN": -6.6, "r²SCAN+rVV10": -6.4, "RPBE": -6.3}, "spread_in_decades": 1.6, "rate_over_that_with_D_for_every_moving_H": 1.5}}, "electrons_in_HSE06": {"gap of amorphous Al₂O₃, eV": 5.44, "start": {"iao_charges": {"H236": 0.0, "H237": 0.1, "Al11": 0.98, "Al22": 1.09, "Al8": 1.07}, "localised orbitals over the valence edge of amorphous Al₂O₃": [{"eV": 2.58, "spin": "both", "filling": 1.0, "largest_shares": {"Al11": 0.23, "Al8": 0.18, "Al22": 0.09, "H236": 0.07}}]}, "top": {"iao_charges": {"H236": 0.0, "H237": -0.13, "Al11": 0.96, "Al22": 1.16, "Al8": 1.21}, "localised orbitals over the valence edge of amorphous Al₂O₃": [{"eV": 3.11, "spin": "both", "filling": 1.0, "largest_shares": {"H236": 0.2, "H237": 0.18, "Al11": 0.17, "Al8": 0.07}}, {"eV": 6.59, "spin": "both", "filling": 0.0, "largest_shares": {"Al8": 0.07, "H236": 0.07, "Al11": 0.04, "O60": 0.03}}]}, "end": {"iao_charges": {"H236": -0.28, "H237": -0.27, "Al11": 1.21, "Al22": 1.17, "Al8": 1.23}, "localised orbitals over the valence edge of amorphous Al₂O₃": [{"eV": 0.51, "spin": "both", "filling": 1.0, "largest_shares": {"H237": 0.31, "H236": 0.18, "O54": 0.09, "O125": 0.08}}]}}, "ends_in_HSE06": {"start": [{"atom": "H236", "bonds_angstrom": {"H237": 0.771, "Al22": 1.818}, "bond_angles_degrees": [88.0]}, {"atom": "H237", "bonds_angstrom": {"H236": 0.771}}, {"atom": "Al11", "bonds_angstrom": {"O57": 1.735, "O64": 1.834, "O60": 1.838}, "bond_angles_degrees": [93.0, 105.6, 106.8]}, {"atom": "Al22", "bonds_angstrom": {"O121": 1.775, "O77": 1.795, "H236": 1.818, "O129": 1.866, "O219": 1.912}}, {"atom": "Al8", "bonds_angstrom": {"O207": 1.838, "O125": 1.871, "O178": 1.919, "O116": 2.164, "O77": 2.19}}], "end": [{"atom": "H236", "bonds_angstrom": {"Al8": 1.684, "Al22": 1.869}, "bond_angles_degrees": [109.0]}, {"atom": "H237", "bonds_angstrom": {"Al22": 1.751, "Al11": 1.8}, "bond_angles_degrees": [101.3]}, {"atom": "Al11", "bonds_angstrom": {"O57": 1.727, "H237": 1.8, "O60": 1.885, "O64": 1.922, "O121": 1.933}}, {"atom": "Al22", "bonds_angstrom": {"H237": 1.751, "O77": 1.838, "O129": 1.859, "H236": 1.869, "O219": 1.888, "O121": 1.909}}, {"atom": "Al8", "bonds_angstrom": {"H236": 1.684, "O207": 1.844, "O178": 1.862, "O125": 1.89, "O116": 1.988, "O77": 2.157}}]}, "near_atoms_in_HSE06_angstrom": {"start": {"H237": [-0.43, -0.08, 0.28], "H236": [0.12, 0.13, -0.22], "Al22": [1.35, -0.2, 1.08], "O54": [-2.1, -0.09, 0.75], "O129": [1.75, -1.47, -0.23], "O112": [-1.24, -1.05, -1.78], "O121": [0.63, 0.94, 2.23], "Al2": [-2.5, -0.14, -0.91], "O179": [1.21, 0.09, -2.43], "Al11": [0.53, 2.58, 0.12], "O219": [0.64, -1.73, 1.98], "Si156": [-2.33, 0.15, 2.32], "O77": [3.06, -0.05, 1.6], "Al50": [1.29, -2.92, 0.64], "Al32": [1.55, 1.8, -2.4], "O60": [0.2, 2.75, -1.68], "O57": [-0.93, 3.06, 0.94], "Al8": [3.44, 1.26, -0.11], "O125": [3.25, 1.75, -1.91], "O116": [3.96, -0.51, -1.24], "O64": [1.62, 4.05, 0.16], "Si148": [3.29, -0.22, 3.22], "O207": [3.75, 2.73, 0.95], "Si149": [2.67, 3.84, 1.46], "Al9": [4.04, 0.4, -2.96], "O178": [5.33, 1.14, 0.19], "Al52": [5.48, -0.52, -0.31], "Al4": [-5.4, 2.82, 1.04]}, "top, those over 0.1 Å from the start": {"H237": [0.0, 0.0, 0.0], "H236": [0.57, 0.78, -0.13], "Al22": [1.19, -0.34, 1.13], "O121": [0.61, 0.83, 2.32], "Al11": [0.42, 2.71, 0.04], "O219": [0.62, -1.86, 2.01], "O77": [2.96, 0.03, 1.48], "O60": [0.17, 2.87, -1.77], "Al8": [3.52, 1.16, -0.07], "Si148": [3.28, -0.16, 3.11]}, "end, those over 0.1 Å from the start": {"H237": [-0.04, 0.67, -0.07], "H236": [1.91, 1.22, -0.22], "Al22": [1.2, -0.11, 0.89], "O121": [0.82, 1.49, 1.87], "Al2": [-2.38, -0.12, -0.86], "Al11": [0.31, 2.41, 0.25], "O219": [0.59, -1.55, 1.95], "O77": [2.94, -0.07, 1.5], "O60": [0.25, 2.68, -1.61], "O57": [-1.08, 3.2, 0.9], "Al8": [3.59, 1.14, -0.17], "O64": [1.58, 3.85, 0.22], "Si148": [3.2, -0.24, 3.1], "O207": [3.73, 2.59, 0.97], "Al52": [5.6, -0.53, -0.34]}}, "other_routes_in_r²SCAN": ["Its top lies 0.03 eV over the given one's."], "run_times": ["r²SCAN relaxation in our DFT code (235 atoms): 40 s on 16 vCPUs (AMD EPYC).", "r²SCAN single point with a search for lower states in our DFT code, 5 runs (234 to 236 atoms): 67 to 372 s each on 16 vCPUs (AMD EPYC, AMD EPYC 9755, Intel Xeon).", "sketches of the reaction's routes from a model of springs: 5 s on 2 vCPUs (Intel Xeon).", "searches for saddles and their ends with a learned potential, and not DFT (236 atoms): 68 s on one shared H100.", "r²SCAN single point in our DFT code, 3 runs (236 atoms): 56 to 79 s each on 16 vCPUs (AMD EPYC, Intel Xeon).", "r²SCAN relaxation of a reaction's end in our DFT code, 5 runs (234 to 236 atoms): 51 to 215 s each on 16 vCPUs (AMD EPYC, AMD EPYC 9R45, Intel Xeon, Intel Xeon 6975P-C).", "r²SCAN elastic band in our DFT code, 2 runs (236 atoms): 658 to 1,089 s each on 16 vCPUs (Intel Xeon).", "HSE06 relaxation in our DFT code (235 atoms): 16 s on one H200.", "HSE06 single point with a search for lower states in our DFT code (235 atoms): 25 s on one H200.", "HSE06 relaxation of a reaction's end in our DFT code, 3 runs (234 to 236 atoms): 188 to 279 s each on 16 vCPUs (AMD EPYC, Intel Xeon).", "HSE06 elastic band in our DFT code (236 atoms): 5,154 s on 16 vCPUs (Intel Xeon).", "HSE06 single point with a search for lower states in our DFT code, 4 runs (234 to 236 atoms): 871 to 3,094 s each on 16 vCPUs (AMD EPYC, Intel Xeon).", "HISS single point with a search for lower states in our DFT code, 4 runs (234 to 236 atoms): 679 to 1,541 s each on 16 vCPUs (AMD EPYC, AMD EPYC 9R45, Intel Xeon).", "HISS single point with a search for lower states in our DFT code (235 atoms): 36 s on one H200.", "RPBE single point with a search for lower states in our DFT code, 5 runs (234 to 236 atoms): 91 to 105 s each on 16 vCPUs (Intel Xeon).", "r²SCAN+rVV10 single point with a search for lower states in our DFT code, 5 runs (234 to 236 atoms): 94 to 492 s each on 16 vCPUs (AMD EPYC, Intel Xeon).", "r²SCAN displacements of hydrogen in our DFT code, 3 runs (236 atoms): 156 to 280 s each on 16 vCPUs (AMD EPYC, Intel Xeon)."]}